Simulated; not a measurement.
{"formula": "BaSr4Ti5O15", "space_group": "P4/mmm", "property": "dielectric response", "method": {"name": "r²SCAN perturbation theory, at 0 K", "program": "dft", "known_error": "In our tests against measurements, in r²SCAN, electronic permittivities over 5, in transition metals' compounds, were typically 16% too high (12 crystals)."}, "notes": ["The indices and the reflectance, at normal incidence, hold well below the gap and above the vibrations, and the polarisability is by Clausius and Mossotti's relation. A single permittivity is a mean over directions, and the single index and the reflectance follow from the mean electronic permittivity. The principal indices are listed lowest first, and the birefringence is their spread.", "Tensors have x along a and y in the plane of a and b, and a Born tensor is that of the atom at its site's listed position, with a row for each direction of the field. An element's sites are numbered in the structure's order.", "The listed frequencies are harmonic, at Γ and transverse, with each degenerate set given once, and a negative one is imaginary. Stability away from Γ wasn't calculated.", "The remaining notes are on the crystal's structure and ground state.", "The gap in r²SCAN is typically 20 to 30% too narrow, by our tests."], "structure": {"cell": {"a": 3.925, "c": 19.623}, "sites": [["Ba", "1a", 0, 0, 0], ["Sr", "2g", 0, 0, 0.2023], ["Sr", "2g", 0, 0, 0.4007], ["Ti", "1d", 0.5, 0.5, 0.5], ["Ti", "2h", 0.5, 0.5, 0.1033], ["Ti", "2h", 0.5, 0.5, 0.3015], ["O", "1c", 0.5, 0.5, 0], ["O", "2e", 0, 0.5, 0.5], ["O", "2h", 0.5, 0.5, 0.2022], ["O", "2h", 0.5, 0.5, 0.4007], ["O", "4i", 0, 0.5, 0.1046], ["O", "4i", 0, 0.5, 0.3015]], "relaxed_in": "r²SCAN", "starting_structure": "a calculated one from the Materials Project"}, "values": {"static_permittivity": null, "electronic_permittivity": 5.72, "ionic_permittivity": null, "refractive_index": 2.39, "principal_refractive_indices": [2.392, 2.392, 2.393], "birefringence": 0.001, "reflectance_below_the_gap": 0.168, "electronic_polarisability_Å3_per_formula_unit": 44.1, "static_permittivity_tensor": null, "electronic_permittivity_tensor": [[5.72, 0, 0], [0, 5.72, 0], [0, 0, 5.72]], "born_charges_e": [{"site": "Ba", "mean": 2.74, "tensor": [[2.77, 0, 0], [0, 2.77, 0], [0, 0, 2.67]]}, {"site": "Sr1", "mean": 2.52, "tensor": [[2.51, 0, 0], [0, 2.51, 0], [0, 0, 2.53]]}, {"site": "Sr2", "mean": 2.52, "tensor": [[2.51, 0, 0], [0, 2.51, 0], [0, 0, 2.54]]}, {"site": "Ti1", "mean": 7.17, "tensor": [[7.11, 0, 0], [0, 7.11, 0], [0, 0, 7.3]]}, {"site": "Ti2", "mean": 7.13, "tensor": [[7.21, 0, 0], [0, 7.21, 0], [0, 0, 6.97]]}, {"site": "Ti3", "mean": 7.17, "tensor": [[7.11, 0, 0], [0, 7.11, 0], [0, 0, 7.29]]}, {"site": "O1", "mean": -3.23, "tensor": [[-2.21, 0, 0], [0, -2.21, 0], [0, 0, -5.27]]}, {"site": "O2", "mean": -3.22, "tensor": [[-5.65, 0, 0], [0, -1.99, 0], [0, 0, -2.01]]}, {"site": "O3", "mean": -3.24, "tensor": [[-1.97, 0, 0], [0, -1.97, 0], [0, 0, -5.79]]}, {"site": "O4", "mean": -3.26, "tensor": [[-1.97, 0, 0], [0, -1.97, 0], [0, 0, -5.82]]}, {"site": "O5", "mean": -3.26, "tensor": [[-5.72, 0, 0], [0, -2.04, 0], [0, 0, -2.02]]}, {"site": "O6", "mean": -3.22, "tensor": [[-5.66, 0, 0], [0, -1.99, 0], [0, 0, -2.0]]}], "infrared_active_frequencies_cm-1": [-126, -121, -79, 30, 83, 111, 113, 156, 159, 161, 165, 179, 216, 254, 273, 287, 336, 488, 492, 507, 510, 524, 540, 678, 772], "permittivity_that_each_adds": null, "other_optical_frequencies_cm-1": [-93, -35, 86, 109, 116, 156, 163, 182, 203, 258, 268, 272, 273, 280, 292, 304, 315, 487, 489, 515, 532, 766, 777], "highest_polar_longitudinal_frequency_cm-1": 779}, "measured": ["Measured on Ba0.2Sr0.8TiO3 (alloy, R3m): highest zone-centre phonon 541 cm⁻¹ (10 K, Raman)."], "ground_state": {"method": "r²SCAN", "program": "dft", "energy_above_hull_meV_per_atom": 3, "magnetic_order": "none"}, "notes_on_the_results": {"notes": ["The static permittivity is too unsure to count as a result. A vibration at Γ is imaginary, at 126i cm⁻¹, so in r²SCAN the crystal would distort, unless zero-point motion or heat holds it. The ions' response holds only at a minimum. Moving the atoms along the vibration at 126i cm⁻¹ would lower the space group to P4mm. From the electrons and the real vibrations alone, the static permittivity would be 8.12 in the plane of a and b and 8.40 along c, with a mean of 8.21. That leaves out a polar vibration that came out imaginary or at zero, so a real crystal's value may be far higher for a field along that vibration's dipole.", "The lowest optical vibration's kinetic energy is 61% O and 36% Ti, and the highest one's 83% O and 15% Ti.", "By site, the lowest vibration's kinetic energy is 17% Ti2, 14% O6, 13% Ti3, 12% O5 and 10% O1.", "The structure's symmetry forbids piezoelectricity."]}, "run_times": {"this_property": ["r²SCAN DFPT Γ-point phonons, permittivity and Born charges with their ground state (25 atoms, 50 k-points, further k-points of its own for the field's response): 89 s on 16 vCPUs (AMD EPYC)."]}}